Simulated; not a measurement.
{"formula": "CaMoF6", "space_group": "R-3", "property": "effective masses", "method": {"name": "r²SCAN+U without spin–orbit coupling or phonons, as the bare bands' conductivity masses, averaged over each edge's carriers at 300 K", "program": "The DFT code and BoltzTraP2 26.3.1"}, "notes": ["A carrier's mass is the harmonic mean over directions.", "The distance to the next band is the least at one k-point, among the states within 0.1 eV of the edge.", "A density-of-states mass is that of one band with both spins which would hold as many carriers.", "The moments are held in their order, which a real crystal may have lost at 300 K. Another order, even of nearly the same energy, can halve or double a heavy mass.", "These masses can depend strongly on the U, and with the same U two codes differed by a quarter in one of our tests. Real carriers in such a crystal may hop as small polarons, which are left out.", "Coordinates of k are in the reciprocal axes of the conventional cell.", "The remaining notes are on the crystal's structure and ground state.", "The gap in r²SCAN+U may be too narrow, but a U on Mo or W can also open a gap in a crystal that is really a metal.", "r²SCAN+U can choose the wrong magnetic order, or give one to a crystal that really has none."], "caution": "Some of these results are doubtful; see the notes after them.", "structure": {"cell": {"a": 5.478, "c": 15.049}, "sites": [["Ca", "3a", 0, 0, 0], ["Mo", "3b", 0, 0, 0.5], ["F", "18f", 0.0274, 0.4022, 0.2448]], "relaxed_in": "r²SCAN+U (U = 2.7 eV on Mo)", "starting_structure": "a calculated one from the Materials Project"}, "values": {"electron_mass_mₑ": 19, "electron_masses_by_direction_mₑ": {"in the ab plane": 23, "along c": 14}, "electron_density_of_states_mass_mₑ": 6.7, "effective_density_of_conduction_states_at_300_K_per_cm3": 4.3e+20, "conduction_bottom_at": "Γ", "distance_to_the_next_conduction_band_of_its_spin_eV": 3.31, "distance_to_the_conduction_bottom_of_the_other_spin_eV": 1.13, "hole_mass_mₑ": 20, "hole_masses_by_direction_mₑ": {"in the ab plane": 27, "along c": 13}, "hole_density_of_states_mass_mₑ": 18, "effective_density_of_valence_states_at_300_K_per_cm3": 1.9e+21, "valence_top_at": "zone-boundary point k = (0, 0, 1.5)", "distance_to_the_next_valence_band_of_its_spin_eV": 0.0, "distance_to_the_valence_top_of_the_other_spin_eV": "over 3"}, "ground_state": {"method": "r²SCAN+U", "program": "dft", "energy_above_hull_meV_per_atom": 0, "magnetic_order": "ferromagnetic", "kind_of_order_is_decided_in_this_method": false}, "notes_on_the_results": {"notes": ["Holes, whose edge lies at the zone-boundary point k = (0, 0, 1.5): 26.7 mₑ in the ab plane and 12.9 along c, with a harmonic mean of 19.7. Their density-of-states mass, that of one band with both spins which would hold as many carriers as all their valleys do, is 18.1 mₑ. Two bands of one spin meet at the edge. The other spin's edge lies about 3.08 eV lower.", "The remaining notes are on the crystal's structure and ground state.", "The magnetic order is undecided, since the lowest states are too close to rank with confidence.", "The gap depends on the order: in r²SCAN+U and on the same k-points, another state, with opposed spins and no net moment, has a gap that is 0.09 eV wider."], "on_the_method": {"known_error": "We have no test on magnets or on bands as narrow as its electrons' and holes', whose masses depend strongly on the functional and the U, and whose real carriers often hop as small polarons."}}, "run_times": {"this_property": ["r²SCAN+U single point with band energies, 4 runs (8 atoms, 400 k-points, spin-polarised): from 12 s (bands at 74 k-points) to 25 s (bands at 320 k-points) on 16 vCPUs (AMD EPYC), summing to 79 s.", "BoltzTraP2, band interpolation and Boltzmann transport (8 atoms, 3 bands, 302 irreducible k-points): 5 s on 4 vCPUs (AMD EPYC).", "Together these used 21 vCPU-minutes."]}}